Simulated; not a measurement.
{"formula": "SrMn3Al9", "space_group": "C2/m", "property": "Bader charges", "method": {"name": "r²SCAN, with Bader's analysis of the density", "program": "our DFT code", "known_error": "In our tests on over 100 crystals, our DFT code's and VASP's mean charges of an element differed by 0.01 e in the median, and by about 0.3 e at most, in perchlorates, where our DFT code's match a calculation with all the electrons."}, "notes": ["Sites are numbered by element in the order of the structure's list, and are given only where an element's atoms differ by 0.05 e or more.", "A Bader charge is not an oxidation state: in a salt it's usually smaller, and in an alloy it also counts how the atoms share the space.", "Our own script averages the atoms' charges, and gives any maximum of the density on a bond between two like atoms of a non-metal or metalloid to those atoms.", "Electrons between the atoms, as in an electride, count as an atom's unless the density has a maximum there.", "The remaining notes are on the crystal's structure and ground state.", "r²SCAN can give a metal moments that are too large, or that the real one lacks, and can choose the wrong order."], "structure": {"cell": {"a": 5.184, "b": 13.022, "c": 6.872, "beta": 111.46}, "sites": [["Sr", "2a", 0, 0, 0], ["Mn", "2d", 0, 0.5, 0.5], ["Mn", "4e", 0.25, 0.25, 0], ["Al", "2c", 0, 0, 0.5], ["Al", "8j", 0.1019, 0.3834, 0.2237], ["Al", "8j", 0.1789, 0.1768, 0.3456]], "relaxed_in": "r²SCAN", "starting_structure": "a calculated one, made by putting other elements into a structure from the Materials Project or the Crystallography Open Database and relaxing it with the learned potential PET-OMat"}, "values": {"mean_charges_e": {"Sr": 1.24, "Mn": -0.84, "Al": 0.14}, "charges_of_unlike_sites_e": {"Mn1": -0.92, "Mn2": -0.81, "Al1": -0.13, "Al2": 0.14, "Al3": 0.22}, "mean_basin_volumes_Å3": {"Sr": 17.4, "Mn": 18.1, "Al": 16.0}}, "ground_state": {"method": "r²SCAN", "program": "our DFT code", "energy_above_hull_meV_per_atom": 31, "magnetic_order": "antiferromagnetic"}, "notes_on_the_results": {"notes": ["The remaining notes are on the crystal's structure and ground state.", "Against the structure on which the magnetic orders were first compared, the lowest one's relaxation shifts atoms by up to 0.04 Å."]}, "run_times": {"this_property": ["Our DFT code, r²SCAN single point with Bader charges (26 atoms, 240 k-points, spin-polarised): 72 s on 16 vCPUs (AMD EPYC)."]}}